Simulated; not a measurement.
{"formula": "MoTeO6", "space_group": "R-3", "property": "band gap", "method": {"name": "HSE06, without phonons or spin–orbit coupling, but for the values that name the coupling", "program": "dft", "known_error": "In our tests on 25 oxides of early transition metals to which it gave 2 to 4 eV, HSE06 missed the measured gap, mostly an edge of absorption, by 0.4 eV on average, and was usually too wide."}, "notes": ["The change that spin–orbit coupling makes to the gap is from HSE06 made self-consistent with it.", "Coordinates of k are in the reciprocal axes of the conventional cell."], "structure": {"cell": {"a": 5.05, "c": 13.12}, "sites": [["Mo", "3a", 0, 0, 0], ["Te", "3b", 0, 0, 0.5], ["O", "18f", -0.0002, 0.3927, 0.2506]], "relaxed_in": "r²SCAN", "starting_structure": "a calculated one from the Alexandria database"}, "values": {"band_gap_eV": 2.88, "gap_type": "indirect", "valence_top_at": "Γ", "conduction_bottom_at": "zone-boundary point k = (0, 0.5, 1)", "least_direct_gap_eV": 3.38, "least_direct_gap_at": "zone-boundary point k = (0, 0.5, 1)", "band_gap_with_spin_orbit_eV": 2.87, "least_direct_gap_with_spin_orbit_eV": 3.38}, "ground_state": {"method": "r²SCAN", "program": "dft", "energy_above_hull_meV_per_atom": 56, "band_gap_eV": 1.99, "band_gap_with_spin_orbit_eV": 1.99, "magnetic_order": "none"}, "run_times": {"this_property": ["HSE06 single point with band energies, 2 runs (8 atoms): 9 s (50 k-points, bands at 1 k-point) and 14 s (98 k-points, bands at 3 k-points) on 16 vCPUs (AMD EPYC).", "HSE06+SOC single point with band energies (8 atoms, 50 k-points, bands at 1 k-point): 39 s on 16 vCPUs (AMD EPYC).", "Together these used 17 vCPU-minutes."]}}